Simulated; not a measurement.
{"formula": "AuIn2Se4", "space_group": "I-4", "property": "electric field gradients and quadrupole couplings", "method": {"name": "r²SCAN+rVV10", "program": "dft", "known_error": "These runs use's own PAW data, which differ from the ground state's."}, "notes": ["The gradients are for atoms at rest. Vzz is the tensor's principal value of largest size. A coupling is the size of eQVzz/h, for the isotope's tabulated quadrupole moment Q (Stone, IAEA, INDC(NDS)-0833, 2021). A site's number counts its element's sites in the structure's order.", "Spin–orbit coupling is left out, which can move the gradients at and beside Au and In. In our tests it moved some heavy elements' by next to nothing, and Bi's in Bi₂Se₃ by over half."], "caution": "Some of these results are doubtful; see the notes after them.", "values": {"sites": {"Au": {"Vzz_1e21_V_per_m2": -1.53, "asymmetry": 0.0, "Vzz_axis": "along c", "isotope": "197Au", "quadrupole_coupling_size_MHz": 20.2, "highest_NQR_line_MHz": 10.1}, "In1": {"Vzz_1e21_V_per_m2": -4.08, "asymmetry": 0.0, "isotope": "115In", "quadrupole_coupling_size_MHz": 76.2, "highest_NQR_line_MHz": 12.7}, "In2": {"Vzz_1e21_V_per_m2": 2.34, "asymmetry": 0.0, "isotope": "115In", "quadrupole_coupling_size_MHz": 43.7, "highest_NQR_line_MHz": 7.28}, "Se": {"Vzz_1e21_V_per_m2": -11.7, "asymmetry": 0.21}}}, "structure": {"cell": {"a": 5.66, "c": 11.799}, "sites": [["Au", "2a", 0, 0, 0], ["In", "2b", 0, 0, 0.5], ["In", "2c", 0, 0.5, 0.25], ["Se", "8g", 0.2167, 0.2769, 0.8627]], "relaxed_in": "r²SCAN+rVV10", "starting_structure": "a calculated one from the Alexandria database"}, "ground_state": {"method": "r²SCAN+rVV10", "program": "dft", "energy_above_hull_meV_per_atom": 120, "magnetic_order": "none"}, "notes_on_the_results": {"notes": ["By Löwdin's projections in the DFT code, Au's d orbitals hold 9.66 electrons, and dxy + dx²−y² − (dxz + dyz)/2 − dz² is +0.08, with z along the axis of Vzz. These counts move charge from anions to cations, so they compare only between sites with like neighbours, and to about 0.03 electron. A positive imbalance makes Vzz more positive, but uneven p orbitals, which aren't counted, often outweigh it.", "The gradient at Au is less sure than the known error says. Those of linear gold(I) were 11 to 38% too small, and those of square-planar gold(III) up to 1.9 mm/s off, most of all where the measured one is near zero.", "At In1, In2 and Se, a coarser mesh of k-points may change the gradient by up to a quarter, or by 0.04 × 10²¹ V/m² where it is small."]}, "run_times": {"this_property": ["r²SCAN+rVV10 single point with electric field gradients (7 atoms, 2,000 k-points): 2.3 min on 4 vCPUs (Intel Xeon).", "r²SCAN+rVV10 single point with electric field gradients on a coarser k-mesh as a check (7 atoms, 972 k-points): 28 s on 4 vCPUs (Intel Xeon).", "r²SCAN+rVV10 single point (7 atoms, 432 k-points): 68 s on 4 vCPUs (Intel Xeon).", "Together these used 15 vCPU-minutes."]}}